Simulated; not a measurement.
{"formula": "ScMoN2", "space_group": "R-3m", "property": "relaxed structure and formation energy", "method": {"name": "r²SCAN", "program": "dft", "known_error": "On compounds other than oxides and halides in our tests, it missed measured formation enthalpies by 0.06 eV per atom and volumes by 1.6% on average. Its competing phases and elements may have used one too. Put on one zero, their energies agreed within 0.13 meV per atom in nine of ten, but about one magnetic run in fifty ended in another state."}, "notes": ["A learned potential took the relaxation's first steps, and DFT finished it. No distortion of lower symmetry was looked for, except any that an order of spins or orbitals brings, so the crystal may be unstable against one.", "The hull is built from a list of measured and predicted phases of these elements, in the same method. Most of those were relaxed by a learned potential and then loosely by DFT, which in a few left the potential's cell as it was.", "In our tests the cohesive energies of 22 transition metals missed by 0.4 eV per atom on average, and a compound carries its elements' errors in proportion.", "The states at the Fermi level are averaged over about 0.1 eV.", "The formation energy is relative to hcp Sc (ferromagnetic in r²SCAN, unlike the real metal; the moments lower it by about 40 meV per atom), bcc Mo and N₂ molecules.", "Our list of phases has no other structure of this formula, so none was compared."], "caution": "Some of these results are doubtful; see the notes after them.", "structure": {"cell": {"a": 3.079, "c": 15.408}, "sites": [["Sc", "3a", 0, 0, 0], ["Mo", "3b", 0, 0, 0.5], ["N", "6c", 0, 0, 0.2502]], "relaxed_in": "r²SCAN", "before_relaxation": {"source": "a calculated one from the Alexandria database", "space_group": "R-3m", "cell": {"a": 3.089, "c": 15.441}, "sites": [["Sc", "3a", 0, 0, 0], ["Mo", "3b", 0, 0, 0.5], ["N", "6c", 0, 0, 0.2499]]}}, "values": {"formation_energy_eV_per_atom": -1.303, "energy_above_hull_meV_per_atom": 64, "cohesive_energy_eV_per_atom": 6.11, "band_gap_eV": 0.0, "states_at_fermi_level_per_eV_per_atom": 0.22, "unenhanced_sommerfeld_coefficient_mJ_per_K2_per_mol_of_atoms": 0.51, "density_g_per_cm3": 6.65, "volume_Å3_per_atom": 10.54, "magnetic_order": "antiferromagnetic", "kind_of_order_is_decided_in_this_method": true, "net_moment_μB_per_formula_unit": 0.0, "dimensions_of_bonding": 3, "is_polar": false, "nearest_neighbours_Å": {"Mo–N": 2.19, "Sc–N": 2.19}, "neighbours": {"Sc": "6 N at 2.19 Å, 6 Sc at 3.08 Å and 6 Mo at 3.12 Å [ScN₆ octahedron]", "Mo": "6 N at 2.19 Å, 6 Mo at 3.08 Å and 6 Sc at 3.12 Å [MoN₆ octahedron]", "N": "3 Sc at 2.19 Å and 3 Mo at 2.19 Å"}, "lowest_mixture_of_other_formulas": [{"formula": "Sc3MoN4", "space_group": "P2/c", "share_of_atoms": 0.667, "formation_energy_eV_per_atom": -1.778, "structure_is_from": "Alexandria"}, {"formula": "Mo5N6", "space_group": "P6_3/mcm", "share_of_atoms": 0.306, "formation_energy_eV_per_atom": -0.595, "structure_is_by_analogy": true}, {"formula": "Mo", "share_of_atoms": 0.028}], "energy_above_that_mixture_meV_per_atom": 64}, "notes_on_the_results": {"notes": ["Only some starts reach its moments, and DFT often gives such a metal moments that the real one lacks, so this one's may not be real.", "Its electrons could fill whole bands, but these overlap the next by at least 1.99 eV."]}, "run_times": {"relaxation_and_ground_state": ["The learned potential PET-MAD, first guess at the structure, which DFT may not use (4 atoms): 9 s on 4 vCPUs (AMD EPYC).", "r²SCAN single point, 10 runs: from 3 s (4 atoms, 864 k-points, light settings) to 26 s (8 atoms, 1,024 k-points, spin-polarised) on 4 vCPUs, summing to 2.1 min.", "r²SCAN single point, 2 runs (8 atoms, 432 k-points, spin-polarised, light settings): 3 to 4 s each on 16 vCPUs (AMD EPYC).", "r²SCAN relaxation, 2 runs (4 atoms, 864 k-points, 6 steps): 5 to 8 s each on 4 vCPUs (AMD EPYC 9R45).", "r²SCAN relaxation (4 atoms, 5,324 k-points, 4 steps): 6 s on 16 vCPUs (AMD EPYC).", "r²SCAN relaxation, 2 runs (8 atoms, spin-polarised): 4 s (1,024 k-points, 5 steps) and 4 s (432 k-points, 6 steps) on one H100 GPU.", "r²SCAN single point with band energies (8 atoms, 1,024 k-points, bands at 726 k-points, spin-polarised): 15 s on 16 vCPUs (AMD EPYC).", "Together these used 17 vCPU-minutes and 8 s of an H100."]}}